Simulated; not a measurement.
{"formula": "InAl11O17", "space_group": "P6_3/mmc", "property": "surface energy and band edges", "of": {"face": "(1 0 -1 1)", "terminations": ["In, with O at 0.13 Å, 3 O (out of 5 O) at 0.27 Å, Al (out of AlO2) at 0.51 Å, 2 Al at 0.68 Å, Al (out of AlO2) at 0.89 Å, AlO4 (out of Al2O4) at 1.28 Å and 2 O at 1.46 Å beneath it as cut", "Al (out of Al2O4), with 2 O (out of AlO2) at 0.41 Å, 2 O (out of AlO2) at 0.72 Å, 2 O (out of 5 O) at 1.03 Å and 2 Al at 1.40 Å beneath it as cut"]}, "method": {"name": "r²SCAN on a slab", "program": "dft"}, "notes": ["The cut isn't flat, but goes round some atoms.", "The cut breaks 13.0 Al–O (1.78 to 2.03 Å) and 3.8 In–O (2.91 to 3.23 Å) bonds per nm², for the two new faces together.", "The slab's two sides differ, so its energy and stress are their means, and any pair of numbers is in the order of the terminations.", "The slab is bare and stoichiometric. A learned potential (PET-OMat) chose its cut and starting positions, from which r²SCAN relaxed it, with its middle held.", "The remaining notes are on the crystal's structure and ground state.", "The gap in r²SCAN is typically 20 to 30% too narrow, by our tests."], "caution": "Some of these results are doubtful; see the notes after them.", "structure": {"cell": {"a": 5.597, "c": 22.855}, "sites": [["In", "2c", "1/3", "2/3", 0.25], ["Al", "2a", 0, 0, 0], ["Al", "4f", "1/3", "2/3", 0.5247], ["Al", "4f", "1/3", "2/3", 0.6752], ["Al", "12k", 0.1673, 0.3346, 0.1053], ["O", "2d", "1/3", "2/3", 0.75], ["O", "4e", 0, 0, 0.1396], ["O", "4f", "1/3", "2/3", 0.0548], ["O", "12k", 0.157, 0.314, 0.5491], ["O", "12k", 0.4985, 0.997, 0.1436]], "relaxed_in": "r²SCAN", "starting_structure": "a calculated one from the Materials Project", "slab": {"atoms": 290, "thickness_A": 23.7, "surface_cell": {"a": 5.6, "b": 23.53, "gamma": 83.2}}}, "values": {"mean_surface_energy_J_per_m2": null, "ionisation_energy_eV": null, "electron_affinity_eV": null}, "ground_state": {"method": "r²SCAN", "program": "dft", "energy_above_hull_meV_per_atom": 38, "magnetic_order": "none"}, "notes_on_the_results": {"notes": ["More than 3.5 Å below the face, neighbouring atoms move 0.7 Å against each other as the slab relaxes, so it may no longer be a piece of this crystal. So its figures are unreliable, and none is given as a value."], "on_the_method": {"known_error": "None applies, since it gives no value."}}, "run_times": {"this_property": ["The learned potential PET-OMat, first guess at the structure, which DFT may not use (58 atoms): 18 s on 4 vCPUs (AMD EPYC).", "The learned potential PET-OMat, screening and relaxations of candidate slabs, 6 runs: from 9 s (at most 128 atoms) to 20 min (at most 200 atoms, 5 faces) on 16 vCPUs, summing to 51 min.", "r²SCAN single point, 17 runs: from 23 s (174 atoms, 3 k-points, cell with vacuum) to 27 min (290 atoms, 30 k-points, cell with vacuum) on 16 vCPUs (AMD EPYC), summing to 1.9 h.", "r²SCAN single point, 2 runs (58 atoms): 45 s (20 k-points) and 45 s (24 k-points) on 4 vCPUs.", "r²SCAN relaxation in a fixed cell, 7 runs (cell with vacuum): from 45 s (174 atoms, 3 k-points, 7 steps) to 17 min (290 atoms, 14 k-points, 8 steps) on 16 vCPUs (AMD EPYC), summing to 29 min.", "r²SCAN single point with band energies, 2 runs (cell with vacuum): 3.5 min (290 atoms, 4 k-points, bands at 13 k-points) and 5.3 min (232 atoms, 12 k-points, bands at 18 k-points) on 16 vCPUs (AMD EPYC).", "r²SCAN single point with band energies (58 atoms, 16 k-points, bands at 1 k-point): 16 s on 4 vCPUs (AMD EPYC).", "HSE06 single point with band energies (58 atoms, 16 k-points, bands at 1 k-point): 41 s on 16 vCPUs (AMD EPYC).", "HSE06 single point, 2 runs (cell with vacuum): 3.1 min (116 atoms, 6 k-points) and 3.2 min (174 atoms, 3 k-points) on 16 vCPUs (AMD EPYC).", "Together these used 57 vCPU-hours.", "These runs were for 5 cuts of its faces together."]}}